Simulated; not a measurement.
{"formula": "LaHf2F11", "space_group": "Ibam", "property": "electric field gradients and quadrupole couplings", "method": {"name": "r²SCAN", "program": "dft", "known_error": "In our tests on 74 crystals, 83 quadrupole couplings of various elements lay typically 10% from the measured ones, and within 25% four times in five, though small ones can be far off."}, "notes": ["The gradients are for atoms at rest. Vzz is the tensor's principal value of largest size. A coupling is the size of eQVzz/h, for the isotope's tabulated quadrupole moment Q (Stone, IAEA, INDC(NDS)-0833, 2021). A site's number counts its element's sites in the structure's order.", "Spin–orbit coupling is left out, which can move the gradients at and beside Hf. In our tests it moved some heavy elements' by next to nothing, and Bi's in Bi₂Se₃ by over half.", "The remaining notes are on the crystal's structure and ground state.", "The gap of a halide in r²SCAN is typically 25 to 35% too narrow, by our tests."], "values": {"sites": {"La": {"Vzz_1e21_V_per_m2": 7.68, "asymmetry": 0.44, "Vzz_axis": "along c", "isotope": "139La", "quadrupole_coupling_size_MHz": 38.2, "highest_NQR_line_MHz": 8.03}, "Hf": {"Vzz_1e21_V_per_m2": -14.8, "asymmetry": 0.55, "isotope": "177Hf", "quadrupole_coupling_size_MHz": 1203, "highest_NQR_line_MHz": 250}, "F1": {"Vzz_1e21_V_per_m2": 10.7, "asymmetry": 0.47}, "F2": {"Vzz_1e21_V_per_m2": 10.5, "asymmetry": 0.08}, "F3": {"Vzz_1e21_V_per_m2": 6.75, "asymmetry": 0.48}, "F4": {"Vzz_1e21_V_per_m2": 6.56, "asymmetry": 0.38}}}, "structure": {"cell": {"a": 7.76, "b": 10.089, "c": 11.146}, "sites": [["La", "4a", 0, 0, 0.25], ["Hf", "8j", 0.1314, 0.3196, 0], ["F", "4d", 0.5, 0, 0], ["F", "8j", 0.1314, 0.7196, 0], ["F", "16k", 0.1022, 0.1879, 0.1351], ["F", "16k", 0.238, 0.0768, 0.3732]], "relaxed_in": "r²SCAN", "starting_structure": "a calculated one from the Materials Project"}, "ground_state": {"method": "r²SCAN", "program": "dft", "energy_above_hull_meV_per_atom": 8, "magnetic_order": "none"}, "run_times": {"this_property": ["r²SCAN single point with electric field gradients (28 atoms, 96 k-points): 12 s on 16 vCPUs (AMD EPYC)."]}}